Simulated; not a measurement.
{"film": "amorphous In–Ga–Zn oxide (In:Ga:Zn = 1:4:1)", "defect": "an oxygen vacancy", "method": "Plane-wave PAW DFT in our DFT code, at the one k-point (¼, ¼, ¼) and at the film's own fixed lattice. r²SCAN found the structures, with the middle of a smooth cutoff at 330 eV in the searches and then at 540 eV. HSE06, DD-PBE0 and HISS are single points at those structures, at 510 eV. DD-PBE0 has 1/ε∞ = 0.294 of exact exchange, by the film's calculated ε∞, and HISS is a double range-separated hybrid. An even number of electrons was relaxed without spin, and then tested for a lower magnetic state in r²SCAN, but in the hybrids only at saddles with a narrow gap. \"HSE06, relaxed\" is no single point, but has each structure converged again in HSE06. At each charge DFT relaxed starting structures about the site, and for a full shell that stayed there a learned potential proposed more. The lowest form at the site was taken, which needn't be the lowest in the cell. Where hops were searched, it then settled, step by step, into any lower minimum that it reaches with its electrons kept, either over less than 0.2 eV or, if that minimum is no hop away, by a way no higher than its lowest hop. Values are for the settled form unless they say otherwise. A vacancy lies at that O site of the perfect film which is left over when all O are matched to those by the least movement, so it can move while trapped electrons stay on some of the same metals. An ionised one often settles at another site, and its main level then includes that move. Annealing, which wasn't done, would let an ionised one find lower sites and the glass close up further about it, and so raise its levels. A formation energy has the Fermi level at the conduction edge, counts O from ½O₂ and H from ½H₂ at rest, and has Kumagai and Oba's correction for a charge's images. A level (q/q′) is the Fermi level at which those charges tie. Levels are counted from the same method's conduction edge in the perfect cell, with its atoms at rest, so a negative one is in the gap and a positive one in the band. A hop moves an O or H by over 1.5 Å to another site, or changes what an H is bonded to. It keeps any trapped electrons at every minimum and saddle on its way, and in r²SCAN has a barrier back of at least 0.15 eV. Its barrier is r²SCAN's highest saddle over the start, with no zero-point energy or correction for images. Where it has several, those within 0.1 eV of that one were tested too, and some lower ones, as where its prefactor is large. Its rate adds the waiting time over any of them that lengthens the wait by a quarter or more in some method. An untested one may still be the slowest. A rate is along that one way, and counts no time in any minimum but the start. A hop's end may fall further. A single hop may be undone, so these aren't the activation energies of diffusion. Rates are from harmonic transition-state theory with quantum modes and no thermal expansion, times Skodje and Truhlar's tunnelling factor for a parabolic barrier. A prefactor is one saddle's rate divided by exp(−barrier/kT), so it includes the zero-point energy, which the barrier leaves out. Every method's rate has r²SCAN's prefactor, in which any other mode within 15 cm⁻¹ of zero counts as 15. A site that has no such form, as one that traps nothing, has no value. A hop is a site's lowest of its sort in r²SCAN, even where the defect would sooner ionise. A site has no value where none of that sort was converged, and may have none where its search suggests a lower one, so those that have one needn't be typical. Nor has it one in a method in which the hop is shallow, with a filled level at its start or a counted saddle over the conduction edge or within 0.3 eV of it. Two sites of a cell that give the same values, as where they lead to one form, count once. Each quantity is over the sites that have it in all the methods shown, and a method that lacks over a fifth of its sites isn't shown. Sites are grouped by the metals about the vacant site, the hydroxyl's O or the hydride, and for a level about the O that was taken out.", "film's_making": "The film is modelled by 8 cubic, periodic and stoichiometric cells of 174 atoms, with no surface and no hydrogen of their own. A learned potential cooled each from a melt, at 10 K/ps from 1,900 to 700 K, at no pressure. r²SCAN relaxed the cells to zero pressure, though a cube keeps a shear stress of about 1 GPa, and aged them: it put a vacancy (neutral, and +2) or a proton at each O, or a hydride beside each metal atom, relaxed, undid that and relaxed again, and kept any form that was over 0.04 eV lower with no O–O or metal–metal bond. A wider search can still find lower ones. A sputtered or ALD film isn't made so, and its structure may differ.", "known_errors": {"levels": "At 34 sites r²SCAN's search was repeated with twice the effort and another seed. Of their 60 forms, 49 kept their energy within 0.05 eV. Seven came out lower, by up to 0.4 eV (about 30% of r²SCAN's gap), and four higher, by up to 0.75. Forms in five compositions were relaxed again in cells eight times as large, in r²SCAN at the lower cutoff and with no new search. Some bare vacancies then gave their electrons to the band, and fell by 0.4 to 1.5 eV (30% of r²SCAN's gap or more), so the small cell can hold forms that a film wouldn't. They were all three neutral ones whose filled level lay within 0.3 eV of the conduction edge, three of 13 from there to 0.7, and seven of nine at +1 within 0.6, but none of 13 deeper forms. With electrons kept at the defect, 39 levels moved by 0.05 eV (root mean square; 4% of that gap), and 81 formation energies by 0.06, but 20 others, in which more than five atoms move over 0.5 Å, by 0.18 (15%). At the same structures, 16 r²SCAN levels differed in VASP by 0.04 eV, and 40 formation energies by 0.07 (root mean squares; 3 and 5% of the gap). From each method's conduction edge, 29 levels lay on average 0.57 eV higher in r²SCAN than in the RPA with G₀W₀'s edge, and 0.40 higher in HSE06 (19 and 14% of G₀W₀'s gap). DD-PBE0's and HISS's differed from the RPA's by 2 and 5% of it (root mean squares), though their gaps are 17% wider. Where the ionised vacancy barely stays at its site, how far it settles depends on the search. ", "hops": "At 34 sites r²SCAN's search was repeated with twice the effort and another seed. Of their 50 lowest barriers, 37 stayed within 0.05 eV. The rest moved by a median of 24%, and three several-fold, mostly as the defect began in another form. At the full cutoff and with opposite finite differences, 12 hops' r²SCAN prefactors moved by 0.08 of a decade (root mean square; 20%), but the harmonic approximation itself wasn't tested. Converged again in cells eight times as large, in r²SCAN at the lower cutoff, 61 barriers moved by 0.10 eV (root mean square; 12% of their mean), and most where the defect rearranges the film widely. Nine more had saddles whose filled level lay over r²SCAN's conduction edge or within 0.3 eV of it, and at least four of those ionised. Even with their electrons kept at the defect, the nine fell by 25% on average (17% in HSE06 at those structures), and two by over 75%. At the same structures, 31 r²SCAN barriers differed in VASP by 0.05 eV (root mean square; 6%). Against the RPA at the same structures, 36 barriers of defects with H were on average 12% lower in r²SCAN, and 7 to 8% in HSE06 and DD-PBE0, while HISS's scattered by 12%. For 24 of bare vacancies, the root mean square difference was 5% in HSE06 and DD-PBE0, 10% in r²SCAN and 14% in HISS. "}, "lab_check": {"levels": "We found no measured thermodynamic level or formation energy of this defect in an amorphous film, so those and their trends with composition are unchecked. In crystalline ZnO, each method makes the vacancy deep, with no stable +1 charge, as is observed. Its filled level's depth there was 32% (1.0 eV) less than its absorption peak's energy in HSE06, which misses our bar of 0.8 eV, and 9 to 11% less in DD-PBE0 and HISS. With no bar set, 53 neutral vacancies' filled levels in amorphous InGaZnO₄ were compared with the mean optical depths of states in two sorts of transistor, which were put down to vacancies only by comparison with DFT. On average HSE06's were 17 and 31% too shallow, DD-PBE0's 36 and 13% too deep, and HISS's within 15%. HSE06's gap of amorphous InGaZnO₄ is 21% under measured ones, and DD-PBE0's and HISS's are 8 to 9% over.", "hops": "We found no measured barrier or rate that is known to be this defect's, so these values are unchecked. Models of films' anneals and transistors' drift that were built on like calculations have missed their tests against measurements."}, "density_g/cm³": 5.53, "sites": "32 in 8 cells, each chosen at random, apart from its cell's others", "of_which_are_in_a_lower_form_of_their_cell,_to_which_the_defect_led,_and_needn't_be_typical": 3, "mean_gap_eV": {"r²SCAN": 1.81}, "sites_that_trap_no_further_electrons_in_r²SCAN,_which_alone_searched_them": 0, "other_sites_by_their_stable_charge_at_the_conduction_edge,_before_any_hop": {"r²SCAN": {"0": 16, "+2": 16}}, "sites_whose_lowest_way_out_found_in_r²SCAN_is_to_ionise,_by_charge": {"0": 28}, "the level (+2/0) from the conduction edge, in eV": {"sites": 32, "mean": {"r²SCAN": 0.04}, "standard_deviation": {"r²SCAN": 0.34}, "least": {"r²SCAN": -0.63}, "most": {"r²SCAN": 0.55}, "note": "At 1 of those 32 sites it rests on a form that is shallow in r²SCAN, with a filled level over the conduction edge or within 0.3 eV of it, and half or more of such forms ionised in a larger cell."}, "the level (+2/0) from the conduction edge once each charge has made the most downhill of its lowest few hops, if any, in eV": {"sites": 30, "mean": {"r²SCAN": 0.11}, "standard_deviation": {"r²SCAN": 0.31}, "least": {"r²SCAN": -0.41}, "most": {"r²SCAN": 0.55}, "note": "At 1 of those 30 sites it rests on a form that is shallow in r²SCAN, with a filled level over the conduction edge or within 0.3 eV of it, and half or more of such forms ionised in a larger cell."}, "the level (+2/0) from the conduction edge with both charges at the chosen site, before any settling elsewhere, in eV": {"sites": 31, "mean": {"r²SCAN": -0.11}, "standard_deviation": {"r²SCAN": 0.36}, "least": {"r²SCAN": -0.76}, "most": {"r²SCAN": 0.55}, "note": "At 1 of those 31 sites it rests on a form that is shallow in r²SCAN, with a filled level over the conduction edge or within 0.3 eV of it, and half or more of such forms ionised in a larger cell."}, "the formation energy at charge +2, in eV": {"sites": 32, "mean": {"r²SCAN": 3.8}, "standard_deviation": {"r²SCAN": 0.63}, "least": {"r²SCAN": 2.65}, "most": {"r²SCAN": 5.17}}, "the formation energy at charge 0, in eV": {"sites": 32, "mean": {"r²SCAN": 3.88}, "standard_deviation": {"r²SCAN": 0.37}, "least": {"r²SCAN": 2.9}, "most": {"r²SCAN": 4.5}, "note": "At 1 of those 32 sites it rests on a form that is shallow in r²SCAN, with a filled level over the conduction edge or within 0.3 eV of it, and half or more of such forms ionised in a larger cell."}, "the trapped electrons' Kohn–Sham level, where it's the highest filled one, at charge 0, from the conduction edge, in eV": {"sites": 29, "mean": {"r²SCAN": -1.28}, "standard_deviation": {"r²SCAN": 0.34}, "least": {"r²SCAN": -1.82}, "most": {"r²SCAN": -0.17}, "note": "It leaves out any site whose level is buried in the valence band in one of these methods, and so may be too shallow. At 1 of those 29 sites it rests on a form that is shallow in r²SCAN, with a filled level over the conduction edge or within 0.3 eV of it, and half or more of such forms ionised in a larger cell."}, "the barrier of the lowest hop found at charge +2 (the vacancy moves), in eV": {"sites": 30, "mean": {"r²SCAN": 0.62}, "standard_deviation": {"r²SCAN": 0.25}, "least": {"r²SCAN": 0.25}, "most": {"r²SCAN": 1.47}}, "log10 of the rate per second of the lowest hop found at charge +2 (the vacancy moves), at 100 °C": {"sites": 30, "mean": {"r²SCAN": 4.8}, "standard_deviation": {"r²SCAN": 3.5}}, "log10 of the rate per second of the lowest hop found at charge +2 (the vacancy moves), at 250 °C": {"sites": 30, "mean": {"r²SCAN": 7.1}, "standard_deviation": {"r²SCAN": 2.5}}, "log10 of the rate per second of the lowest hop found at charge +2 (the vacancy moves), at 400 °C": {"sites": 30, "mean": {"r²SCAN": 8.5}, "standard_deviation": {"r²SCAN": 2.0}}, "the barrier of the lowest hop found at charge 0 (the vacancy moves), in eV": {"sites": 20, "note": "In r²SCAN the defect would probably ionise first at 17 of them, and the hop is shallow at 12 of them, where a larger cell would probably lower its barrier."}, "log10 of the rate per second of the lowest hop found at charge 0 (the vacancy moves), at 100 °C": {"sites": 20}, "log10 of the rate per second of the lowest hop found at charge 0 (the vacancy moves), at 250 °C": {"sites": 20}, "log10 of the rate per second of the lowest hop found at charge 0 (the vacancy moves), at 400 °C": {"sites": 20}}